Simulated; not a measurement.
{"step": "Al(Me-amd)(CH3)* → Al(Me-amd)* + CH3*", "abbreviations": {"Me-amd": "N,N'-dimethylacetamidinate, C4H9N2"}, "face": "Ni₂Al₃(10-11)", "about": "Part of a network of reactions for the thermal atomic layer deposition of Ni2Al3 on itself. The slab was cut from the crystal at rev-vdW-DF2's lattice (a = 4.023, c = 4.895 Å), and is 8.5 Å thick, with its lowest 56% of atoms held and Al outermost. In rev-vdW-DF2 it had the lowest surface energy of 27 endings of 9 low-index faces that aren't polar, each in its smallest cell, at chemical potentials midway between those of the film's equilibria with its two neighbouring solids. In rev-vdW-DF2's tests of this slab with Cl, CO and an adatom, a finer k-mesh than the energies' moved an energy of adsorption by up to 0.01 eV (0.9%), a wider cell (where the site was the same) by 0.01 eV (0.9%), and more held layers by 0.04 eV (2.9%), where the percentages are of those energies' mean size.", "method": "Plane-wave PAW DFT in our DFT code. rev-vdW-DF2 made the structures and vibrations, from starts that learned potentials proposed, and r²SCAN+rVV10, optB88-vdW and RPBE are single points on those structures. optB88-vdW is close kin to rev-vdW-DF2, so their agreement shows little, and RPBE has no dispersion, so it binds large fragments too weakly. A star marks what is adsorbed. Each fragment is alone in its cell on a clean face, where a film that grows is crowded and rough. Energies are electronic, with no zero-point energy unless they say so. The slab is Al60Ni30, with its lowest 50 atoms held, in a cell of 1.21 nm² by 27.5 Å, with a dipole correction. Its k-mesh is 2×2 shifted for structures and 3×3 for energies, which are extrapolated from a Gaussian smearing of 0.2 eV. Each energy had a search for lower electronic states. rev-vdW-DF2's also tested for a magnet, and the other methods have spin only where it found one. Wavenumbers are with the slab held still, so by the reduced mass the stretch of a bond to one of its atoms is too low, by up to about half where that atom is much the lighter. Reactants and products are each at their lowest found, and apart, from runs that aren't among those timed here. Atoms count as bonded within 1.22 times the sum of their covalent radii plus 0.1 Å, and hollows of different stacking aren't told apart.", "search": "The learned potential PET-MAD began 18 scans and 40 guesses with the bonds half made, and refined the lowest, which it also tried at 24 other places. Another learned potential climbed from 32 copies of the lowest tops. DFT tried 4 of the lowest paths, and a lower one may exist. Moves between sites and conformers are taken to be faster than the step. One calculator jumped between all these structures, which is the likely cause of any warning on its trajectory's energy.", "known_errors": ["Against 15 barriers of small molecules on Ru, Rh, Ir and NiAl, derived from measurements (three are those of functionals that match molecular beams, one of them RPBE), the mean absolute error was 0.41 eV (46% of the mean size) in rev-vdW-DF2, 0.50 (55%) in r²SCAN+rVV10, 0.35 (39%) in optB88-vdW and 0.16 (18%) in RPBE. On average rev-vdW-DF2 put the 7 from the gas 0.56 eV (77%) too low, the 5 splittings on the surface 0.29 eV (31%) too low and the 3 recombinations 0.28 eV (22%) too high. In rev-vdW-DF2, 29 differences between them of over 0.2 eV (0.87 on average) were 58% off, and 86% had the right sign. So rev-vdW-DF2 missed our pass mark (0.2 eV and 25%, with differences under 50% off and 85% right in sign). RPBE met it. Trends between faces are barely tested. No measured case had a halogen, a precursor or a large ligand, or was on Mo or a silicide.", "In all 26 whole reactions that were checked against tabulated enthalpies (of metal halides, carbonyls and RuO₄), all four methods put the way from the gaseous precursor to the film too far uphill, by a mean 1.6 to 1.9 eV a molecule (47% to 57% of the mean size). Their spread doesn't show this error, and how it's shared among the steps is unknown.", "A random 162 steps were searched again on PET-MAD alone, about three times as hard and from another seed. In rev-vdW-DF2 its top was over 0.1 eV lower (about 14% of a typical barrier) in 24, and that much higher in 11. Only 10 of the lower ones were converged saddles that lead to the products, and those were at most 0.5 eV lower.", "As a test of the program alone, VASP made r²SCAN+rVV10 single points on the same structures for 1099 steps of smaller fragments without spin. Its barriers differed from our DFT code's by a mean 0.004 eV (0.6% of their mean size), and by at most 0.03."], "outcome": "The top is a saddle that was converged on DFT's forces, with a negative curvature along its mode. DFT relaxations from its two sides gave the structures before and after it. Those could stop at 0.05 eV/Å, so either may be a shelf and no true minimum.", "top_above_the_reactants_eV": {"rev-vdW-DF2": 1.4, "r²SCAN+rVV10": 1.5, "optB88-vdW": 1.48, "RPBE": 1.72, "range": "0.32 eV, 21% of their mean size (0.10 eV without RPBE)"}, "reaction_energy_eV": {"rev-vdW-DF2": 0.25, "r²SCAN+rVV10": 0.27, "optB88-vdW": 0.29, "RPBE": 0.46, "range": "0.21 eV, 66% of their mean size (0.04 eV without RPBE)", "signs": "agree"}, "rates": {"about": "By transition-state theory, at kT/h over the highest in free energy of the top and the two sides, with no tunnelling, diffusion or count of equivalent paths. Where two fragments meet, a constant is per site, and is to be multiplied by both coverages. The adsorbate's atoms vibrate harmonically on a rigid slab, with imaginary modes and those under 50 cm⁻¹ raised to that, which understates the entropy of what is loosely bound.", "°C": [200, 300, 400], "forward": {"rev-vdW-DF2_zero_point_change_to_the_top_eV": -0.03, "rev-vdW-DF2_prefactor_over_the_top_at_300_°C_per_s": "9.2e+11", "log10_rate_constant_per_s": {"rev-vdW-DF2": [-2.7, -0.1, 1.7], "r²SCAN+rVV10": [-3.7, -1.0, 1.0], "optB88-vdW": [-3.4, -0.7, 1.2], "RPBE": [-6.0, -2.9, -0.7], "range": [3.3, 2.8, 2.4], "range_without_RPBE": [1.0, 0.9, 0.7]}}, "backward": {"rev-vdW-DF2_zero_point_change_to_the_top_eV": -0.01, "rev-vdW-DF2_prefactor_over_the_top_at_300_°C_per_s": "1.3e+12", "log10_rate_constant_per_s": {"rev-vdW-DF2": [0.0, 2.1, 3.6], "r²SCAN+rVV10": [-0.9, 1.3, 3.0], "optB88-vdW": [-0.4, 1.8, 3.3], "RPBE": [-1.2, 1.1, 2.8], "range": [1.2, 1.0, 0.8], "range_without_RPBE": [0.9, 0.8, 0.6]}}}, "in_rev-vdW-DF2": {"apart": {"Al(Me-amd)(CH3)*": "Al to 3 Al; N to 1 Al (×2); C to 1 Al", "Al(Me-amd)*": "Al to 4 Al; N to 1 Al; C to 1 Al; N to 2 Al", "CH3*": "C to 1 Al"}, "along_the_path": {"before": {"eV_against_the_top_on_the_structures_mesh": -0.93, "parting_Al1–C2_Å": 1.99, "bonded": "Al to 4 Al; N to 1 Al; C to 1 Al; N to 2 Al"}, "top": {"eV_against_the_top_on_the_structures_mesh": 0.0, "parting_Al1–C2_Å": 3.09, "bonded": "Al to 4 Al and 1 Ni; C to 1 Al (×2); N to 1 Al; N to 2 Al"}, "after": {"eV_against_the_top_on_the_structures_mesh": -0.77, "parting_Al1–C2_Å": 4.34, "bonded": "Al to 4 Al; C to 1 Al (×2); N to 1 Al; N to 2 Al"}}, "at_the_top": {"bonds_to_the_slab_Å": {"Al1–Al(s)": [2.68, 2.69, 2.72, 2.74], "Al1–Ni(s)": [2.88], "C2–Al(s)": [2.07], "N10–Al(s)": [2.03], "C11–Al(s)": [2.12], "N16–Al(s)": [1.99, 2.02]}, "own_bonds_Å": {"Al1–N10": 2.0, "C6–N10": 1.48, "N10–C11": 1.52, "C11–C12": 1.53, "C11–N16": 1.5, "N16–C17": 1.49}, "bader_charge_e": -2.6, "bader_charges_e": {"Al1": 0.6, "C2": -0.67, "C6": 0.3, "N10": -1.49, "C11": -0.03, "C12": 0.01, "N16": -1.5, "C17": 0.27}, "work_function_eV": {"clean": 3.87, "with_it": 3.46}, "d_band_centre_of_the_bonded_atoms_when_clean_eV": -2.16, "largest_move_of_a_slab_atom_Å": 0.54, "wavenumbers_cm-1": "47 117 127 139 147 159 167 179 209 219 246 257 274 292 303 325 352 360 408 419 509 544 589 630 641 739 799 961 1005 1025 1056 1071 1092 1096 1134 1146 1159 1349 1376 1381 1394 1397 1415 1423 1429 1437 1449 1458 2860 2885 2890 2911 2950 2958 2961 2973 2983 2993 3001 3004", "structure_Å": "Al1 0.00 0.00 1.74; C2 -2.82 1.14 2.33; H3 -2.97 0.12 2.73; H4 -2.20 1.70 3.05; H5 -3.80 1.66 2.30; C6 0.91 2.57 2.90; H7 -0.17 2.74 2.88; H8 1.40 3.54 2.68; H9 1.20 2.25 3.91; N10 1.26 1.55 1.88; C11 2.75 1.32 1.69; C12 3.59 1.74 2.89; H13 3.56 2.83 3.05; H14 4.65 1.47 2.70; H15 3.29 1.26 3.84; N16 2.96 -0.13 1.37; C17 3.04 -1.03 2.56; H18 3.03 -2.07 2.22; H19 2.18 -0.88 3.23; H20 3.97 -0.87 3.13; Ni(s) -0.17 0.05 -1.13; Al(s) 0.56 2.04 0.03; Al(s) -1.23 -1.79 0.15; Al(s) 1.76 -0.89 -0.06; Al(s) -2.08 1.15 0.39; Al(s) 3.49 2.39 0.02; Al(s) 4.41 -0.35 0.02"}}, "doubts": ["Some of these results are doubtful; see the notes after them."], "notes_on_the_results": {"doubts": ["On a rigid slab the saddle has no imaginary mode, so its lowest one is left out of the rates."]}, "run_times": ["a search for a fragment's poses with the learned potential PET-MAD (110 atoms): 1,095 s on 16 vCPUs (AMD EPYC).", "a search for a step's saddles with the learned potential PET-MAD (110 atoms): 2,795 s on 16 vCPUs (Intel Xeon).", "rev-vdW-DF2 search for a saddle and its ends in our DFT code, with the learned potential PET-MAD choosing the steps, 2 runs (110 atoms): 1,063 to 4,192 s each on 16 vCPUs (Intel Xeon).", "rev-vdW-DF2 relaxation of a slab in our DFT code (90 atoms): 31 s on 16 vCPUs (AMD EPYC).", "rev-vdW-DF2 single point on a slab in our DFT code, with a search for lower electronic states, 3 runs (90 to 110 atoms): 22 to 587 s each on 16 vCPUs (AMD EPYC, Intel Xeon).", "r²SCAN+rVV10 single point on a slab in our DFT code, with a search for lower electronic states, 2 runs (90 to 110 atoms): 209 to 216 s each on 16 vCPUs (AMD EPYC, Intel Xeon).", "optB88-vdW single point on a slab in our DFT code, with a search for lower electronic states, 2 runs (90 to 110 atoms): 73 to 123 s each on 16 vCPUs (AMD EPYC, Intel Xeon).", "RPBE single point on a slab in our DFT code, with a search for lower electronic states, 2 runs (90 to 110 atoms): 45 to 205 s each on 16 vCPUs (AMD EPYC, Intel Xeon).", "searches for saddles and their ends with a learned potential, and not DFT (110 atoms): 35 s on one shared H100.", "rev-vdW-DF2 force constants of an adsorbate by finite differences in our DFT code, 4 runs (110 atoms): 464 to 730 s each on 16 vCPUs (AMD EPYC, Intel Xeon)."]}